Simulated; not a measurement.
{"subject": "Segregation of Cu in place of Mo to the coincidence interface of tetragonal MoSi2(110) with Ti-terminated TiN(111)", "series": ["Guests in place of Mo at the coincidence interface of tetragonal MoSi2(110) with Ti-terminated TiN(111), in which the guest changes", "Cu in place of Mo at the interfaces of MoSi2 (C11b), in which the other material or the faces that meet changes"], "method": "Plane-wave PAW r²SCAN, at a cutoff of 510 eV, with no spin–orbit coupling, zero-point energy or entropy. The periodic cell has 135 sites and one guest for every 0.71 nm² of the interface, 9.0 Å from its images. Its size is fixed, and its second interface, whose atoms are held, is 13.6 Å away across the MoSi2. The learned potential PET-MAD proposed forms at the interface from 38 starts. r²SCAN relaxed 4 of those forms, mostly the likeliest to be lowest. The perfect crystal, in a cell of 81 sites, was searched likewise. Throughout, the perfect crystal included, the guest replaces one Mo atom. It may prefer another sort of site, which isn't compared here. A guest beside a vacancy wasn't tried, and a large one may lie lower there. Nor was it tried on the sites of the TiN or inside that, where it may lie lower. Relaxations ran to 0.015 eV/Å, looser than the program's default, on 6 k-points with a Gaussian smearing of 0.25 eV. Each energy is a single point on 35 k-points, at a smearing of 0.15 eV, with a search for lower electronic states, extrapolated to no smearing. In those the program solves a few k-points and interpolates to the rest, which isn't its default, and the search's trials take a coarser mesh. The other cells' meshes are about as dense. The other methods are such single points on r²SCAN's lowest structures, scaled to their own volume of MoSi2: PBEsol (480 eV, lengths × 0.9978) and RPBE (480 eV, lengths × 1.0101). Neighbours are an element's atoms up to 1.25 times as far as its nearest. A segregation energy is a form's energy less that of the guest's lowest form in the perfect crystal, so a negative one means that the interface binds it. The perfect crystal's lowest form was also relaxed in r²SCAN in a cell of 432 sites. That changes its lowest energy by -0.04 eV in r²SCAN, -0.04 eV in PBEsol and -0.03 eV in RPBE, and the segregation energies count from there. Whether the guest would dissolve or precipitate isn't tested.", "known_errors": "In our tests on 6 cases at interfaces, twice the area moved the lowest segregation energy by 0.04 eV on average (8% of the mean size, and at most 0.11 eV), and the change in the work of separation by 0.07 eV on average (8% of the mean size, and at most 0.18 eV). Harder searches on other potentials found a form over 0.05 eV lower, in the bulk or at the interface, in none of 20 random cases, and on the faces in 4 of 20. None of those tests had a compound wire or SiO2. In MoSi2 and WSi2 a defect's energy can converge slowly with the cell's size. So a weak binding's sign may differ at a lower coverage. ", "lab_check": "Too few measurements could be compared to pass or fail our segregation energies at interfaces. Against the only one, a loosely measured enthalpy at Al's interface with Al₂O₃, r²SCAN bound the guest too weakly, by 57% of the measured size.", "clean_interface": {"method": "r²SCAN", "surface_cells_of_wire_and_partner": [4, 9], "angle_between_their_shortest_lattice_vectors_deg": 0.1, "wire_strain_percent": 0, "partner_principal_strains_percent": [0.9, 0.6], "wire_thickness_A": 13.6, "partner_thickness_A": 9.6, "wire_atoms_in_a_full_layer": 12, "wire_atoms_added_at_the_interface": 0, "wires_outer_layers": [{"atoms": 12, "spacing_from_the_partners_first_layer_A": 2.34}], "pairs_across_the_interface": {"Mo-N": {"shortest_A": 3.6}, "Mo-Ti": {"shortest_A": 2.52, "within_3.77_A": {"pairs_per_nm2": 24.0, "mean_A": 3.26}}, "Si-N": {"shortest_A": 3.49}, "Si-Ti": {"shortest_A": 2.47, "within_3.25_A": {"pairs_per_nm2": 19.8, "mean_A": 2.66}}}, "work_of_separation_J_m2": 4.33, "work_of_parting_one_layer_within_the_wire_J_m2": 3.93, "found_by": "learned potentials' searches over translations and the number of the wire's formula units, with the lowest forms relaxed in r²SCAN. The orientation and termination were chosen, and the interface was kept sharp."}, "in_the_perfect_crystal": [{"form": "in place of Mo", "r²SCAN": {"site_without_the_guest": {"neighbours": "10 Si at a mean 2.60 Å and 4 Mo at a mean 3.20 Å", "Voronoi_volume_A3": 13.3}, "guest_to_neighbours_A": {"Si": [2.61, 2.61, 2.62, 2.62, 2.62, 2.62, 2.63, 2.63, 2.65, 2.65], "Mo": [3.21, 3.21, 3.23, 3.23]}, "guest_Voronoi_volume_A3": 13.6, "largest_move_of_the_host_A": 0.03, "guest_Bader_charge_e": 0.01, "guest_Hirshfeld_moment_muB": 0.0}, "PBEsol": {"guest_Hirshfeld_moment_muB": 0.0}, "RPBE": {"guest_Hirshfeld_moment_muB": 0.0}}], "at_the_interface": [{"form": "in place of Mo, 1.1 Å from the plane (the roomiest site)", "such_places_per_nm2": 1.41, "r²SCAN": {"site_without_the_guest": {"neighbours": "1 Ti at a mean 2.52 Å, 8 Si at a mean 2.64 Å and 2 Mo at a mean 3.20 Å", "Voronoi_volume_A3": 14.4}, "guest_off_that_site_A": 0.41, "guest_to_neighbours_A": {"Si": [2.32, 2.34, 2.63, 2.63, 2.63, 2.72, 2.72, 2.81], "Ti": [2.62], "Mo": [2.93, 2.93]}, "guest_Voronoi_volume_A3": 13.4, "largest_move_of_the_host_A": 0.31, "guest_Bader_charge_e": -0.47, "guest_Hirshfeld_moment_muB": 0.0, "segregation_energy_eV": -2.29}, "PBEsol": {"guest_Hirshfeld_moment_muB": 0.0}, "RPBE": {"guest_Hirshfeld_moment_muB": 0.0}}, {"form": "in place of Mo, 1.2 Å from the plane", "such_places_per_nm2": 2.82, "r²SCAN": {"site_without_the_guest": {"neighbours": "8 Si at a mean 2.60 Å, 4 Ti at a mean 3.14 Å and 2 Mo at a mean 3.19 Å", "Voronoi_volume_A3": 14.0}, "guest_to_neighbours_A": {"Si": [2.51, 2.51, 2.57, 2.58, 2.64, 2.65, 2.66, 2.71], "Ti": [2.87, 2.88, 3.56, 3.57], "Mo": [3.09, 3.14]}, "guest_Voronoi_volume_A3": 14.2, "largest_move_of_the_host_A": 0.08, "guest_Bader_charge_e": -0.27, "guest_Hirshfeld_moment_muB": 0.0, "segregation_energy_eV": -1.19}}, {"form": "in place of Mo, 1.2 Å from the plane", "such_places_per_nm2": 1.41, "r²SCAN": {"site_without_the_guest": {"neighbours": "8 Si at a mean 2.58 Å, 4 Ti at a mean 3.17 Å and 2 Mo at a mean 3.15 Å", "Voronoi_volume_A3": 14.0}, "guest_to_neighbours_A": {"Si": [2.49, 2.51, 2.56, 2.56, 2.59, 2.59, 2.61, 2.65], "Ti": [2.98, 2.98, 3.58, 3.64], "Mo": [3.05, 3.05]}, "guest_Voronoi_volume_A3": 14.1, "largest_move_of_the_host_A": 0.07, "guest_Bader_charge_e": -0.23, "guest_Hirshfeld_moment_muB": 0.0, "segregation_energy_eV": -0.7}}, {"form": "in place of Mo, 3.4 Å from the plane (the tightest site)", "such_places_per_nm2": 1.41, "r²SCAN": {"site_without_the_guest": {"neighbours": "10 Si at a mean 2.60 Å and 4 Mo at a mean 3.19 Å", "Voronoi_volume_A3": 13.2}, "guest_to_neighbours_A": {"Si": [2.44, 2.47, 2.49, 2.59, 2.59, 2.62, 2.65, 2.65, 2.72, 2.92], "Mo": [3.05, 3.06, 3.32, 3.32]}, "guest_Voronoi_volume_A3": 13.2, "largest_move_of_the_host_A": 0.16, "guest_Bader_charge_e": -0.03, "guest_Hirshfeld_moment_muB": 0.0, "segregation_energy_eV": -0.03}}], "lowest_form": {"segregation_energy_eV": {"r²SCAN": -2.29, "PBEsol": -2.14, "RPBE": -2.02}, "agreement": "The methods agree on the sign. In r²SCAN, PBEsol and RPBE the interface binds the guest. They span 0.27 eV, or 12% of the largest."}, "cohesion": {"method": "The cell is parted between its two materials by 13 Å of vacuum, with a dipole correction, and relaxed. The change in the work of separation is the guest's energy on the faces less that in its lowest form at the interface (Rice and Wang's measure), so a positive one strengthens it and a negative one embrittles it. This is ideal brittle parting, with no plasticity, and it matters only as far as the guest gathers there. r²SCAN relaxed 2 of the potential's forms on the faces. The two materials stay joined at the cell's second interface.", "lab_check": "This sort missed its lab check, of the sign of a guest's effect on adhesion. With the guest in the lowest form that counted on either face, r²SCAN (in some cases r²SCAN+rVV10) had the right sign in 12 of 13 cases where it lowers a measured adhesion, and in 6 of 11 where it raises one (3 of 11 before we found values on oxides' faces unsound, and stopped counting them). With the guest kept on the wire's face those were 9 of 13 and 9 of 11. Most of the measurements are loose, and a bare face can be far more reactive than a real one.", "doubts": ["Some of these results are doubtful; see the notes after them."], "with_the_guest_on_the_face_of_the_wire": {"form": "in place of Mo, 0.3 Å beneath the outermost plane of the face of MoSi2", "r²SCAN": {"site_without_the_guest": {"neighbours": "8 Si at a mean 2.59 Å and 2 Mo at a mean 3.15 Å"}, "guest_to_neighbours_A": {"Si": [2.4, 2.4, 2.64, 2.65, 2.65, 2.65, 2.66, 2.66], "Mo": [2.98, 2.98]}, "largest_move_of_the_host_A": 0.09, "guest_Bader_charge_e": -0.21, "guest_Hirshfeld_moment_muB": 0.0, "change_in_work_function_eV": 0.3, "segregation_energy_eV": -3.03}, "PBEsol": {"guest_Hirshfeld_moment_muB": 0.0}, "RPBE": {"guest_Hirshfeld_moment_muB": 0.0}, "change_in_work_of_separation_eV_per_guest": {"r²SCAN": -0.74, "PBEsol": -0.74, "RPBE": -0.68}, "at_this_coverage": {"r²SCAN": {"J_m2": -0.17, "percent_of_the_clean_work": -3.9}}, "agreement": "The methods agree on the sign. In r²SCAN, PBEsol and RPBE it lowers the work of separation of the interface. They span 0.06 eV, or 8% of the largest."}, "with_the_guest_on_the_face_of_the_other_material": {"form": "1.9 Å beyond the outermost plane of the face of TiN, with one Mo site left empty on the other face", "r²SCAN": {"site_without_the_guest": {"neighbours": "8 Si at a mean 2.59 Å and 2 Mo at a mean 3.15 Å"}, "guest_to_neighbours_A": {"Ti": [2.55, 2.56, 2.56], "N": [3.44, 3.44, 3.44]}, "largest_move_of_the_host_A": 0.06, "guest_Bader_charge_e": -0.75, "guest_Hirshfeld_moment_muB": 0.03, "change_in_work_function_eV": -0.31, "segregation_energy_eV": -1.54}, "PBEsol": {"guest_Hirshfeld_moment_muB": 0.08}, "RPBE": {"guest_Hirshfeld_moment_muB": 0.07}, "change_in_work_of_separation_eV_per_guest": {"r²SCAN": 0.75, "PBEsol": 0.78, "RPBE": 0.41}, "at_this_coverage": {"r²SCAN": {"J_m2": 0.17, "percent_of_the_clean_work": 3.9}}, "agreement": "The methods agree on the sign. In r²SCAN, PBEsol and RPBE it raises the work of this parting, which isn't the easiest. They span 0.37 eV, or 47% of the largest."}, "notes_on_the_results": {"doubts": ["In r²SCAN, PBEsol and RPBE, on the faces, the cell without the guest is magnetic, and the guest can change its moments.", "The clean MoSi2 parts more easily within itself, so this isn't where the joint would break, and its own atoms may also gain by staying on the other face."]}}, "structure": {"about": "The lowest form at the interface, relaxed in r²SCAN, in Å, from the guest outwards. The interface is normal to z.", "cell": [[9.035, 0.0, 0.0], [4.496, 7.837, 0.0], [1.122, 0.65, 23.159]], "atoms": "Cu 0.00 0.00 0.00; Si 1.12 0.65 -1.93; Si -1.14 -0.66 -1.93; Ti -0.01 0.00 2.62; Si 2.23 1.29 0.54; Si -2.22 1.30 0.54; Si 0.02 -2.58 0.54; Si -0.05 2.66 0.56; Si 2.29 -1.37 0.56; Si -2.38 -1.38 0.59; Mo 1.12 -1.96 -1.87; Mo -1.14 1.94 -1.87; Si 3.37 -0.65 -1.85; Si 1.11 3.25 -1.85; Si -1.13 -3.27 -1.84; Si -3.40 0.64 -1.84; Ti 2.99 -0.01 2.74; Ti 1.48 2.60 2.74; Ti -1.51 -2.61 2.75; Ti -3.02 -0.01 2.74; Ti 1.51 -2.60 2.76; Ti -1.51 2.61 2.76; Mo -0.01 0.00 -4.15; N -1.49 -0.86 3.87; N 1.48 -0.86 3.87; N -0.01 1.72 3.87; Mo 3.35 1.94 -1.88; Mo -3.36 -1.95 -1.87; Mo 4.50 0.00 0.36; Mo 2.24 3.90 0.36; Si 2.24 -1.31 -4.14; Si -0.03 2.60 -4.14; Si 0.01 -2.61 -4.14; Si -2.26 1.31 -4.14; Si 2.26 1.31 -4.17; Si -2.27 -1.32 -4.16; N 2.99 1.73 3.86; N 0.00 -3.48 3.85; N -3.02 1.74 3.85; Si 4.51 2.61 0.18; Si -4.55 -2.64 0.15; Ti 1.48 0.86 5.07; Ti -0.01 -1.73 5.07; Ti -1.51 0.86 5.07; Ti 4.48 2.60 2.66; Ti -4.51 -2.61 2.63; N -3.02 -3.49 3.87; N -4.53 -0.88 3.87; Mo -2.26 -3.92 -4.14; Mo -4.53 -0.01 -4.14; Ti -3.02 -1.75 5.06; Ti 3.02 -1.75 5.07; Ti -0.02 3.49 5.07; N -0.01 0.00 6.33; Si -1.12 -0.65 -6.40; Si 1.11 0.65 -6.41; Si 4.48 2.59 -4.14; Si -4.50 -2.61 -4.13; Mo 1.13 -1.96 -6.40; Mo -1.14 1.96 -6.40; Si 5.65 3.27 -1.91; Ti 4.51 0.88 5.04; Ti 3.01 3.47 5.04; Si -5.68 -3.29 -1.92; N 3.00 -0.02 6.30; N 1.48 2.61 6.31; N 1.51 -2.61 6.31; N -1.52 -2.61 6.30; N -3.02 -0.02 6.30; N -1.51 2.61 6.31; Si 3.39 -0.64 -6.41; Si 1.13 3.26 -6.41; Si -1.14 -3.28 -6.42; Si -3.42 0.65 -6.42; Mo -3.39 -1.96 -6.40; Mo 3.37 1.96 -6.41; Ti -1.50 -0.87 7.58; Ti 1.49 -0.87 7.59; Ti -0.02 1.73 7.59; Mo 6.75 3.91 0.33; N -6.01 -3.48 3.87; N 4.50 2.61 6.27; N -4.52 -2.62 6.31; Ti 2.98 1.73 7.51; Ti 0.00 -3.47 7.51; Ti -3.01 1.73 7.51; Ti 6.00 3.47 5.04; Mo 0.01 0.01 -8.65; Ti -3.01 -3.49 7.55; Ti -4.52 -0.87 7.55; Mo -6.78 -3.92 -4.14; N 1.50 0.87 8.76; N 0.00 -1.75 8.76; N -1.52 0.87 8.76; Si -2.29 -1.32 -8.63; Si 2.25 -1.31 -8.69; Si -0.02 2.61 -8.69; Si 0.00 -2.61 -8.69; Si -2.27 1.31 -8.69; Si 2.26 1.31 -8.74; Si 5.63 3.26 -6.40; Si -5.66 -3.28 -6.40; N -3.02 -1.75 8.76; N 3.00 -1.74 8.77; N -0.02 3.48 8.77; Mo -2.25 -3.93 -8.69; Mo -4.53 0.00 -8.69; N 4.50 0.85 8.70; N 2.97 3.49 8.70; Ti 0.00 0.00 9.97; Si -4.49 -2.60 -8.62; Si 4.49 2.60 -8.74; Ti -6.03 -3.49 7.56; Ti -1.50 -2.64 9.87; Ti -3.03 0.01 9.87; Ti 1.48 -2.65 9.91; Ti 3.01 0.03 9.92; Ti -1.56 2.61 9.91; Ti 1.52 2.60 9.92; Si -1.15 -0.66 -10.71; Ti 4.50 2.61 9.67; Si 1.08 0.63 -11.00; Mo 1.12 -1.96 -10.89; Mo -1.14 1.95 -10.89; N 6.02 3.49 8.70; Ti -4.53 -2.62 10.00; Si -1.16 -3.24 -11.01; Si -3.39 0.61 -11.01; Mo -3.38 -1.96 -10.87; Si 3.42 -0.72 -11.04; Si 1.07 3.33 -11.04; Mo 3.38 1.96 -10.96; Mo -6.79 -3.93 -8.65; Si -5.63 -3.26 -10.69; Si 5.70 3.30 -11.03"}, "run_times": ["relaxations with the learned potential PET-MAD, which propose the guest's sites, 3 runs (81 to 135 atoms): 52 to 213 s each on 16 vCPUs (AMD EPYC).", "r²SCAN relaxation, 9 runs (81 to 135 atoms): 67 to 501 s each on 8 vCPUs (AMD EPYC, Intel Xeon).", "r²SCAN single point, with a search for lower electronic states, in the DFT code, 4 runs (81 atoms): 231 to 467 s each on 8 vCPUs (AMD EPYC, Intel Xeon).", "PBEsol stresses of the perfect crystal, for its lattice, in the DFT code (3 atoms): 20 s on 16 vCPUs (AMD EPYC).", "PBEsol single point, with a search for lower electronic states, in the DFT code, 4 runs (81 atoms): 82 to 722 s each on 8 vCPUs (AMD EPYC, Intel Xeon).", "RPBE stresses of the perfect crystal, for its lattice, in the DFT code (3 atoms): 19 s on 16 vCPUs (AMD EPYC).", "RPBE single point, with a search for lower electronic states, in the DFT code, 4 runs (81 atoms): 97 to 234 s each on 8 vCPUs (AMD EPYC, Intel Xeon).", "r²SCAN single point, with a search for lower electronic states, in the DFT code, 2 runs (135 atoms): 37 to 137 s each on one H200.", "r²SCAN single point, with a search for lower electronic states, in the DFT code, 4 runs (135 atoms): 424 to 2,294 s each on 16 vCPUs (AMD EPYC, Intel Xeon).", "PBEsol single point, with a search for lower electronic states, in the DFT code, 5 runs (135 to 432 atoms): 22 to 69 s each on one H100.", "PBEsol single point, with a search for lower electronic states, in the DFT code, 2 runs (135 atoms): 19 to 51 s each on one H200.", "RPBE single point, with a search for lower electronic states, in the DFT code, 7 runs (135 to 432 atoms): 21 to 59 s each on one H100.", "r²SCAN relaxation (135 atoms): 44 s on one H200.", "r²SCAN relaxation, 4 runs (135 to 432 atoms): 20 to 42 s each on one H100.", "r²SCAN single point, with a search for lower electronic states, in the DFT code, 4 runs (135 to 432 atoms): 64 to 132 s each on one H100.", "rev-vdW-DF2 stresses of the perfect crystal, for its lattice, in the DFT code (3 atoms): 36 s on 16 vCPUs (Intel Xeon).", "rev-vdW-DF2 single point, with a search for lower electronic states, in the DFT code, 2 runs (81 atoms): 104 to 126 s each on 8 vCPUs (AMD EPYC).", "rev-vdW-DF2 single point, with a search for lower electronic states, in the DFT code, 2 runs (432 atoms): 35 to 36 s each on one H100."]}